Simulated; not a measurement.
{"material": "amorphous SiO₂/largely crystalline HfO₂ with an oxide layer of 50% Al and 50% Ca, at 3.6×10¹⁴ cations/cm²", "family": "thinner and thicker dipole layers between amorphous silica and largely crystalline hafnia", "design": {"dopant": "Al", "codopant": "Ca", "share": 50, "cations": 4}, "added_cations_1e14_per_cm2": {"Al": 1.81, "Ca": 1.81}, "method": "Learned potentials made this structure. NEP89 quenched the two films, and PET-MAD relaxed them, and then, with every mass set to 25 u, melted the middle of the stack at 5000 K, held it at 3200 K for 4.5 ps, cooled it to 1400 K in 9 ps and then to 100 K, and relaxed it. r²SCAN in our DFT code at 500 eV (PAW, Γ point, dipole correction) then relaxed it for up to 12 steps, towards 0.12 eV/Å. Atoms tagged 0 stayed where the potentials put them, and those tagged 2 moved as one body. The undoped stacks' and crystalline oxides' values were calculated beforehand in our DFT code, with the same PAW files. A threshold shift is the vacuum step of a blank, which is the same stack with a layer of HfO₂, less this stack's. The blank's layer has as many cations as this one. What HSE06 adds to the blank is taken from a blank with eight. No cell was tested for whether bonds still join the silica to the hafnia.", "check_against_measurements": {"summary": "At these doses this method failed its check, on La, Al and Y. With 4 cations their shifts from the blank were 0.165 V off (root mean square), where predicting no shift gives 0.166, and with 12 they were 0.37 V off, against 0.29. From the stack with no layer, which wasn't the check's zero, they were 0.05 and 0.20 V off. At both doses the three came out in the measured order, and differences between them were 0.04 and 0.31 V off, against 0.26 and 0.47 for predicting none. The measured values were interpolated or scaled from other doses. The other elements, and the gap, thickness and energy, are unchecked.", "properties": {}}, "limits": "There is no silicon channel, gate metal or fixed charge, and the layer was put at the interface by hand. The potentials have no explicit long-range electrostatics. PET-MAD's energies favour large dipoles more than r²SCAN's do, so it probably exaggerates differences between layers. The slab's free faces can set its gap. The melt's height is fixed by an assumed volume for each oxide, which the added thickness mostly repeats.", "zero_of_the_shifts": "The blank only adds HfO₂ to HfO₂, which should shift nothing, yet its vacuum step lies 0.21 ± 0.05 V from that of the stack with no layer, for an unknown cause. So the zero of these shifts is unsure by about that much, and those from the blank were mostly more negative than the measured ones.", "cells": 128, "threshold_shift_V": {"mean": -0.305, "standard_error": 0.076}, "added_thickness_angstrom": {"mean": 1.058, "standard_error": 0.021}, "slab_gap_r2SCAN_plus_HSE06_opening_eV": {"mean": 4.996, "standard_error": 0.05}, "energy_per_cation_from_crystalline_oxide_eV": {"mean": -0.191, "standard_error": 0.063}, "single_cells_shifts_V": [0.15, 0.2, 1.0, 1.02, 0.21, 0.51, 0.77, -1.07, 0.01, -1.03, 0.25, 0.91, -0.67, -2.58, 0.54, -0.67, -0.59, 0.14, 0.93, 0.32, -2.73, -0.55, -2.47, 0.42, 0.52, -0.95, -0.21, -0.94, -0.63, -0.35, -0.68, -1.27, -0.22, -1.65, -0.55, 1.18, -0.68, -0.78, 0.84, -1.25, 0.05, -0.26, -0.28, -0.55, 0.56, -1.26, -1.59, -1.07, -0.67, 2.03, -0.4, -1.26, 1.04, -1.56, 1.31, -1.37, -0.22, 1.49, -0.71, -0.26, -0.77, -0.64, -1.57, -0.09, 0.68, -0.28, -1.51, -1.04, 0.85, 1.0, 0.0, 0.5, 0.52, -0.48, -0.95, 0.09, 0.18, -0.31, -1.38, -0.52, -1.29, 0.31, -0.65, 0.84, -0.91, 1.04, -0.5, 1.9, -0.07, -0.87, 0.04, 0.98, -1.49, 1.06, -0.26, -0.89, -1.04, 0.09, -0.92, 0.32, -0.41, -0.37, 0.21, -0.4, -0.58, -0.94, -0.58, -0.2, -1.01, 0.22, -1.38, -0.13, 0.23, -0.44, -0.23, -0.25, -1.6, -0.36, 0.23, -1.42, -0.94, -0.56, -0.79, 0.08, -0.38, -0.49, -0.03, -0.9], "report": "Means over 128 cells, each ± its standard error. Learned potentials melted, quenched and relaxed them, and r²SCAN relaxed their middles further.\nThreshold shift from the blank: −0.30 ± 0.08 V. Single cells scatter by 0.87 V, with quartiles of −0.90, −0.36 and +0.22 V.\nThat is a dipole of −0.22 ± 0.06 D for each added cation, counted positive where the hafnia's side is positive.\nFrom the stack with no layer, the shift would be −0.09 ± 0.08 V. At this dose that zero came nearer the measurements, on the three elements that were compared.\nFormal ionic charges on the same atoms, with no electronic screening, would give −0.60 ± 0.26 V from the blank.\nIn 4 of the cells, HSE06 at fixed atoms moves the shift by +0.01 ± 0.01 V. That isn't included.\nMeasured with Al alone, in other stacks: +40 mV for each 10¹⁴/cm² (Suarez-Segovia et al., IEEE Electron Device Letters), and +0.12 V for 0.56 nm of its oxide (Zheng et al., IEEE Transactions on Electron Devices, 2022).\nNo measured shift was compared for Ca.\nAl: effective coordination number 4.0, with Al–O bonds of 1.78 Å. Of its oxygens, 48% also bind Si and 59% Hf. Its depths have a standard deviation of 1.7 Å.\nCa: effective coordination number 4.7, with Ca–O bonds of 2.35 Å. Of its oxygens, 50% also bind Si and 67% Hf. Its depths have a standard deviation of 1.9 Å.\nAgainst the stack with no layer, Si–O–Si bridges change by −1.7 ± 0.2 a cell, and oxygens on just one Si by +3.3 ± 0.4. Against the blank, whose HfO₂ itself opens about two bridges, they change by −0.1 ± 0.2 and +0.2 ± 0.4.\nThickness added to the stack with no layer: +1.06 ± 0.02 Å. The melt was held 1.00 Å taller, by an assumed 27.4 Å³ for each added cation with its oxygen, so this thickness mostly repeats an input.\nGap of the whole slab: 5.00 ± 0.05 eV, against 5.13 in the blank. It is r²SCAN's mean of 3.90 eV, plus the 1.09 eV that HSE06 adds in 4 of the cells.\nIn r²SCAN the highest filled state lies 95% on O, with 30% in the two unmelted outer layers. In r²SCAN the lowest empty state lies 49% on Hf, 45% on O, with 61% in the two unmelted outer layers. A state's shares are as our DFT code divides it among the atoms, and another division would give other shares.\nEnergy to take in a cation from Al₂O₃ (space group 167, relaxed in r²SCAN in VASP) and CaO (space group 225, relaxed in r²SCAN in VASP): −0.19 ± 0.06 eV. It includes what the fast quench leaves in the glass.\nThe blank's layer has as many cations as this one. What HSE06 adds to the blank is taken from a blank with eight. No cell was tested for whether bonds still join the silica to the hafnia.\nr²SCAN's root mean square force on the melted atoms was 0.18 eV/Å before it relaxed them. The largest force left in a cell has a median of 0.09 eV/Å, and is at most 1.54.", "run_times": ["melt and quench of 2 cells with the learned potential PET-MAD, 64 runs (153 atoms): 3,004 to 7,152 s each on 4 vCPUs (AMD EPYC).", "r²SCAN relaxation in our DFT code, 128 runs (153 atoms): 80 to 699 s each on 16 vCPUs (AMD EPYC, Intel Xeon).", "HSE06 single point in our DFT code, 4 runs (153 atoms): 375 to 753 s each on 16 vCPUs (AMD EPYC, Intel Xeon)."]}